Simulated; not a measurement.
{"material": "amorphous H₃₀Si₂₉N₂₇C₁₄ at 2.212 g/cm³", "family": "covalent amorphous films", "design": {"base": "Si", "second": "H", "second_percent": 30, "third": "N", "third_percent": 27, "fourth": "C", "fourth_percent": 14, "packing": 85}, "nominal_atomic_percent": {"C": 14.0, "H": 30.0, "N": 27.0, "Si": 29.0}, "method": "One cell of this glass, which learned potentials quenched from the melt and DFT then relaxed. One cell's values scatter about the glass's. Springs hindered gas molecules from forming while it was hot, and where there is Si they also hinder any O from bonding to C or H. The density is an input. So fast a quench leaves far more dangling bonds than a real film has, and the composition may really crystallise or unmix. VASP then calculated the cells in r²SCAN+rVV10 at one k-point, without spin. A cell counts as relaxed if no force is over 0.15 eV/Å. A learned potential proposes how the ions follow a strain or a field, and directions in which it slides are pinned. That can leave one cell's modulus a fifth too high. The moduli are Voigt's averages, an upper bound. Neighbours are counted within 0.4 Å of the sum of their covalent radii but not across four-membered rings, and their means are over the atoms other than hydrogen. The mean bond length averages each kind of bond's median, and leaves out bonds to hydrogen. The formation energy is from the elements' crystals and molecules, whose runs had their own cutoff and k-meshes, with no correction. The electrons' responses are plain r²SCAN's. The spectrum is of independent electrons on a finer mesh, with the empty bands raised by HSE06's shift. The index is at 633 nm, from ε∞ in a finite field, with that spectrum's dispersion. A defect's absorption can pull a cell's index below √ε∞.", "check_against_measurements": {"summary": "Against measurements on deposited films, at their measured densities, this method's mean error, and its root-mean-square error in a change, were: Young's modulus 15% high and 31% (9 cases, and 4 with no value); index 31% high and 76% (10 cases, and 7 with no value); dielectric constant κ 4% low and 23% (13 cases, and 1 with no value). Over amorphous materials of all sorts, they were 1% high and 2% for 50 bond lengths, and 1% high and 13% for 53 coordination numbers. The index did no better than predicting no change. No formation energy or thermal conductivity was compared.", "properties": {"Young's modulus": {"bar": "missed, with an error in a change of 31%, against a bar of 22% and 143% for predicting no change", "least_change_taken_as_resolved": "37%"}, "dielectric constant κ": {"bar": "missed, with an error in a change of 23%, against a bar of 15% and 40% for predicting no change", "least_change_taken_as_resolved": "27%"}, "mean bond length": {"bar": "missed, with an error in a change of 2.7% among films, against a bar of 2% and 22% for predicting no change", "least_change_taken_as_resolved": "4%"}, "mean coordination number": {"bar": "missed, with an error in a change of 13% (15% among films), against a bar of 10% and 69% for predicting no change", "least_change_taken_as_resolved": "17%"}}, "failed": {"refractive index": "an error in a change of 76%, against a bar of 3.5% and 18% for predicting no change"}}, "atoms_in_the_cell": {"C": 18, "H": 38, "N": 34, "Si": 37}, "density_g_per_cm3": 2.212, "youngs_modulus_gpa": 125.463, "mean_coordination": 3.551, "mean_bond_length_angstrom": 1.786, "formation_energy_ev_per_atom": -0.503, "pressure_gpa": -1.719, "static_dielectric_constant": 6.252, "refractive_index": 2.001, "bulk_modulus_gpa": 77.173, "shear_modulus_gpa": 51.041, "electronic_dielectric_constant": 3.829, "hse06_gap_between_levels_at_gamma_ev": 2.647, "failures": [], "structure_from_the_learned_potential": {"cubic_cell_side_angstrom": 10.994, "positions_angstrom": {"C": [[0.28, 7.75, 9.362], [10.962, 5.436, 7.289], [3.456, 10.325, 2.095], [7.227, 9.471, 10.6], [10.581, 4.283, 6.695], [4.967, 0.794, 10.728], [1.126, 1.007, 4.604], [7.095, 9.503, 1.242], [5.43, 4.904, 1.187], [10.393, 1.041, 7.216], [8.38, 5.266, 1.922], [2.362, 7.618, 4.212], [2.596, 6.084, 10.924], [9.718, 10.557, 2.215], [9.051, 4.448, 2.739], [4.735, 3.698, 3.971], [0.645, 6.561, 6.539], [5.198, 5.589, 6.819]], "H": [[4.092, 9.435, 2.121], [0.655, 0.218, 4.014], [10.93, 7.386, 6.444], [10.71, 4.183, 5.617], [3.821, 3.401, 4.502], [9.083, 1.846, 3.763], [0.626, 1.944, 4.342], [10.621, 0.624, 8.217], [6.296, 8.81, 1.494], [1.358, 7.628, 9.392], [2.357, 7.109, 0.253], [1.45, 6.963, 7.167], [5.978, 8.57, 4.127], [2.293, 5.022, 5.145], [1.807, 8.554, 4.292], [5.092, 0.472, 5.107], [0.106, 8.452, 8.541], [1.04, 9.38, 6.489], [2.16, 1.111, 4.267], [5.116, 1.879, 10.61], [8.246, 6.111, 8.238], [0.792, 8.626, 1.966], [10.51, 8.681, 5.111], [2.247, 4.797, 7.592], [3.068, 10.488, 3.101], [2.213, 5.879, 9.925], [6.231, 5.467, 7.209], [3.928, 9.654, 5.859], [8.604, 4.068, 3.658], [3.308, 7.74, 4.742], [0.344, 5.755, 3.954], [10.065, 4.11, 2.541], [0.501, 5.834, 1.666], [5.313, 2.774, 3.994], [6.557, 7.208, 1.934], [5.238, 8.152, 6.021], [2.363, 4.562, 3.306], [2.612, 7.44, 3.168]], "N": [[7.481, 1.37, 7.11], [10.053, 5.183, 10.37], [2.236, 1.882, 7.103], [2.79, 4.878, 2.442], [1.606, 10.119, 6.895], [2.782, 4.293, 8.294], [7.356, 6.276, 10.566], [9.487, 7.794, 0.767], [4.894, 7.591, 10.556], [6.497, 6.024, 4.074], [7.284, 1.213, 0.966], [8.788, 10.612, 5.139], [7.456, 3.322, 9.998], [2.64, 1.842, 9.87], [10.189, 10.27, 10.456], [8.458, 8.24, 3.461], [3.582, 2.304, 1.626], [6.465, 7.884, 8.272], [3.706, 8.264, 8.051], [0.32, 3.054, 9.03], [4.976, 1.284, 5.689], [5.092, 4.918, 9.595], [8.901, 6.889, 8.324], [6.942, 3.653, 5.688], [1.246, 0.683, 0.896], [1.071, 8.827, 1.011], [8.647, 9.773, 7.91], [5.016, 2.754, 7.648], [9.89, 2.192, 0.339], [7.961, 7.986, 5.859], [8.024, 0.911, 9.627], [2.921, 9.867, 10.283], [1.208, 3.564, 0.576], [3.963, 0.06, 8.021]], "Si": [[6.807, 0.22, 2.288], [8.924, 6.161, 0.393], [4.419, 5.881, 10.874], [10.794, 3.539, 10.585], [4.188, 3.881, 2.236], [7.084, 7.611, 4.377], [3.97, 1.513, 7.048], [6.649, 0.221, 10.64], [8.818, 0.406, 3.559], [8.707, 10.252, 9.59], [7.989, 2.325, 8.501], [5.833, 4.772, 5.109], [1.968, 2.787, 8.582], [8.748, 0.209, 6.763], [3.582, 0.416, 9.638], [2.117, 10.162, 0.87], [2.182, 2.139, 0.562], [8.024, 8.164, 7.548], [1.679, 5.1, 1.19], [4.501, 4.353, 8.058], [1.401, 6.176, 4.894], [9.076, 8.924, 4.907], [6.244, 2.322, 6.352], [10.49, 0.479, 0.81], [10.364, 6.19, 8.916], [10.137, 2.831, 7.774], [5.126, 7.408, 7.268], [6.633, 5.806, 2.337], [1.077, 0.75, 6.437], [3.777, 8.535, 9.714], [3.258, 9.745, 7.157], [4.539, 0.796, 1.619], [10.737, 8.636, 10.904], [8.758, 8.977, 1.93], [6.512, 4.678, 10.533], [6.576, 7.773, 10.001], [8.245, 2.124, 10.985]]}}, "structure_relaxed_by_dft": {"cubic_cell_side_angstrom": 10.994, "positions_angstrom": {"C": [[0.286, 7.751, 9.35], [10.964, 5.426, 7.28], [3.465, 10.323, 2.12], [7.24, 9.463, 10.585], [10.578, 4.276, 6.681], [4.959, 0.771, 10.739], [1.126, 0.999, 4.607], [7.082, 9.527, 1.229], [5.453, 4.896, 1.167], [10.387, 1.037, 7.218], [8.379, 5.295, 1.942], [2.367, 7.623, 4.221], [2.59, 6.086, 10.889], [9.712, 10.574, 2.223], [9.036, 4.463, 2.766], [4.783, 3.685, 3.947], [0.652, 6.562, 6.544], [5.16, 5.58, 6.803]], "H": [[4.12, 9.443, 2.152], [0.668, 0.203, 4.01], [10.956, 7.41, 6.468], [10.689, 4.171, 5.599], [3.886, 3.33, 4.476], [9.061, 1.855, 3.774], [0.618, 1.936, 4.344], [10.614, 0.636, 8.228], [6.254, 8.858, 1.466], [1.367, 7.634, 9.353], [2.328, 7.121, 0.184], [1.482, 6.941, 7.163], [5.947, 8.608, 4.13], [2.236, 4.998, 5.102], [1.827, 8.573, 4.301], [5.115, 0.432, 5.155], [0.078, 8.449, 8.529], [1.023, 9.374, 6.505], [2.171, 1.113, 4.293], [5.132, 1.852, 10.6], [8.224, 6.127, 8.291], [0.798, 8.587, 1.964], [10.532, 8.657, 5.124], [2.229, 4.801, 7.601], [3.077, 10.498, 3.129], [2.224, 5.826, 9.892], [6.194, 5.455, 7.204], [3.946, 9.638, 5.862], [8.591, 4.1, 3.698], [3.314, 7.727, 4.762], [0.298, 5.805, 3.92], [10.045, 4.102, 2.557], [0.509, 5.853, 1.669], [5.419, 2.793, 3.932], [6.505, 7.248, 1.913], [5.246, 8.145, 6.019], [2.413, 4.636, 3.322], [2.625, 7.452, 3.173]], "N": [[7.487, 1.369, 7.122], [10.06, 5.184, 10.373], [2.227, 1.874, 7.113], [2.818, 4.897, 2.426], [1.606, 10.109, 6.898], [2.772, 4.286, 8.291], [7.365, 6.265, 10.557], [9.483, 7.806, 0.762], [4.9, 7.58, 10.552], [6.468, 6.053, 4.07], [7.272, 1.249, 0.983], [8.792, 10.604, 5.138], [7.473, 3.316, 9.985], [2.643, 1.838, 9.876], [10.213, 10.271, 10.458], [8.438, 8.269, 3.454], [3.586, 2.312, 1.626], [6.465, 7.861, 8.266], [3.695, 8.253, 8.054], [0.312, 3.047, 9.026], [4.978, 1.272, 5.699], [5.085, 4.898, 9.587], [8.905, 6.891, 8.317], [6.929, 3.666, 5.722], [1.264, 0.677, 0.901], [1.082, 8.809, 1.014], [8.643, 9.772, 7.909], [5.002, 2.753, 7.648], [9.904, 2.192, 0.348], [7.956, 8.003, 5.849], [8.056, 0.911, 9.641], [2.93, 9.858, 10.301], [1.219, 3.573, 0.568], [3.959, 0.054, 8.021]], "Si": [[6.784, 0.25, 2.294], [8.925, 6.166, 0.401], [4.418, 5.884, 10.863], [10.793, 3.538, 10.584], [4.212, 3.886, 2.217], [7.06, 7.65, 4.376], [3.96, 1.508, 7.054], [6.648, 0.207, 10.66], [8.797, 0.41, 3.565], [8.723, 10.243, 9.597], [7.995, 2.311, 8.515], [5.83, 4.787, 5.108], [1.961, 2.779, 8.593], [8.755, 0.198, 6.762], [3.576, 0.402, 9.642], [2.13, 10.149, 0.892], [2.182, 2.14, 0.566], [8.017, 8.163, 7.543], [1.687, 5.111, 1.184], [4.486, 4.353, 8.055], [1.367, 6.188, 4.873], [9.097, 8.918, 4.899], [6.237, 2.318, 6.374], [10.504, 0.478, 0.822], [10.371, 6.184, 8.913], [10.137, 2.827, 7.763], [5.114, 7.4, 7.276], [6.621, 5.845, 2.33], [1.068, 0.74, 6.445], [3.747, 8.502, 9.73], [3.259, 9.734, 7.161], [4.534, 0.804, 1.626], [10.75, 8.634, 10.897], [8.754, 8.997, 1.917], [6.513, 4.673, 10.521], [6.581, 7.765, 10.001], [8.26, 2.112, 0.006]]}}, "run_times": ["melt and quenches on learned NEPs in LAMMPS, and an anneal on PET-MAD-S 1.6, 6 runs (127 to 130 atoms): 3,832 to 4,075 s each on 4 vCPUs (Intel Xeon).", "r²SCAN+rVV10 relaxation in VASP, 6 runs (127 to 130 atoms): 359 to 1,983 s each on 16 vCPUs (AMD EPYC).", "r²SCAN response to a field in VASP, 4 runs (127 to 130 atoms): 887 to 1,617 s each on 16 vCPUs (AMD EPYC, Intel Xeon).", "r²SCAN+rVV10 force constants in VASP, 4 runs (127 to 130 atoms): 515 to 1,048 s each on 16 vCPUs (AMD EPYC, Intel Xeon).", "r²SCAN+rVV10 elastic constants in VASP, 6 runs (127 to 130 atoms): 770 to 1,396 s each on 16 vCPUs (AMD EPYC, Intel Xeon).", "HSE06 levels in VASP, 4 runs (127 to 130 atoms): 107 to 151 s each on 16 vCPUs (AMD EPYC, Intel Xeon).", "r²SCAN optical spectrum in VASP, 4 runs (127 to 130 atoms): 393 to 697 s each on 16 vCPUs (AMD EPYC, Intel Xeon).", "r²SCAN response to a field in VASP (again, by damped steps, as the Born charges had missed their sum rule) (130 atoms): 2,289 s on 16 vCPUs (AMD EPYC)."]}